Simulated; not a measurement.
{"formula": "BaMg5Si3", "space_group": "Cmcm", "property": "electric field gradients and quadrupole couplings", "method": {"name": "r²SCAN", "program": "dft", "known_error": "In our tests on 74 crystals, 83 quadrupole couplings of various elements lay typically 10% from the measured ones, and within 25% four times in five, though small ones can be far off."}, "notes": ["The gradients are for atoms at rest. Vzz is the tensor's principal value of largest size. A coupling is the size of eQVzz/h, for the isotope's tabulated quadrupole moment Q (Stone, IAEA, INDC(NDS)-0833, 2021). A site's number counts its element's sites in the structure's order."], "caution": "Some of these results are doubtful; see the notes after them.", "values": {"sites": {"Ba": {"Vzz_1e21_V_per_m2": 4.62, "asymmetry": 0.7, "isotope": "137Ba", "quadrupole_coupling_size_MHz": 26.3, "highest_NQR_line_MHz": 14.2}, "Mg1": {"Vzz_1e21_V_per_m2": 2.06, "asymmetry": 0.09, "Vzz_axis": "at 85° to its shortest bond (to Si)", "isotope": "25Mg", "quadrupole_coupling_size_MHz": 9.93, "highest_NQR_line_MHz": 2.97}, "Mg2": {"Vzz_1e21_V_per_m2": -1.25, "asymmetry": 0.13, "Vzz_axis": "towards a neighbouring Si", "isotope": "25Mg", "quadrupole_coupling_size_MHz": 6.03, "highest_NQR_line_MHz": 1.8}, "Mg3": {"Vzz_1e21_V_per_m2": 0.87, "asymmetry": 0.59, "Vzz_axis": "along b", "isotope": "25Mg", "quadrupole_coupling_size_MHz": 4.19, "highest_NQR_line_MHz": 1.19}, "Si1": {"Vzz_1e21_V_per_m2": -1.56, "asymmetry": 0.2}, "Si2": {"Vzz_1e21_V_per_m2": -0.8, "asymmetry": 0.37}}}, "structure": {"cell": {"a": 4.404, "b": 14.418, "c": 13.126}, "sites": [["Ba", "4c", 0, 0.1613, 0.25], ["Mg", "4a", 0, 0, 0], ["Mg", "8f", 0, 0.1935, 0.563], ["Mg", "8f", 0, 0.4495, 0.1413], ["Si", "4c", 0, 0.9, 0.25], ["Si", "8f", 0, 0.3775, 0.549]], "relaxed_in": "r²SCAN", "starting_structure": "a calculated one from the Alexandria database"}, "ground_state": {"method": "r²SCAN", "program": "dft", "energy_above_hull_meV_per_atom": 37, "magnetic_order": "none"}, "notes_on_the_results": {"notes": ["At Ba, Si1 and Si2, a coarser mesh of k-points may change the gradient by up to a quarter, or by 0.04 × 10²¹ V/m² where it is small.", "The remaining notes are on the crystal's structure and ground state.", "The ground state's bands, in r²SCAN, touch or overlap only slightly, and that functional can close a real gap."]}, "run_times": {"this_property": ["r²SCAN single point with electric field gradients, 2 runs (18 atoms): 12 s (240 k-points) and 16 s (450 k-points) on 16 vCPUs (AMD EPYC)."]}}